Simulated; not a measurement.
{"fragment": "SiI2OC(CH3)(CHC(CH3)(O))", "formula": "SiC5H7O2I2", "face": "MnP-type RhSi(011)", "about": "Part of a network of reactions for the thermal atomic layer deposition of RhSi on itself. The slab was cut from the crystal at rev-vdW-DF2's lattice (a = 5.570, b = 3.107, c = 6.393 Å), and is 7.0 Å thick, with its lowest 50% of atoms held and Si outermost. In rev-vdW-DF2 it had the lowest surface energy of 38 endings of 9 low-index faces that aren't polar, each in its smallest cell, at chemical potentials midway between those of the film's equilibria with its two neighbouring solids. In rev-vdW-DF2's tests of this slab with Cl, CO and an adatom, a finer k-mesh than the energies' moved an energy of adsorption by up to 0.02 eV (1.2%), and more held layers by 0.05 eV (3.8%), where the percentages are of those energies' mean size. The film is taken to be this form of the crystal, though it may grow in another, or be amorphous.", "method": "Plane-wave PAW DFT. rev-vdW-DF2 made the structures and vibrations, from starts that learned potentials proposed, and r²SCAN+rVV10, optB88-vdW and RPBE are single points on those structures. optB88-vdW is close kin to rev-vdW-DF2, so their agreement shows little, and RPBE has no dispersion, so it binds large fragments too weakly. A star marks what is adsorbed. Each fragment is alone in its cell on a clean face, where a film that grows is crowded and rough. Energies are electronic, with no zero-point energy unless they say so. The slab is Rh48Si48, with its lowest 48 atoms held, in a cell of 1.58 nm² by 25 Å, with a dipole correction. Its k-mesh is 2×2 shifted for structures and 2×2 shifted for energies, which are extrapolated from a Gaussian smearing of 0.2 eV. Each energy had a search for lower electronic states. rev-vdW-DF2's also tested for a magnet, and the other methods have spin only where it found one. Free molecules and solids were relaxed in rev-vdW-DF2 too, in cells and meshes of their own, and each method has one cutoff for them and the slab. Atoms count as bonded within 1.22 times the sum of their covalent radii plus 0.1 Å, and hollows of different stacking aren't told apart. Wavenumbers are with the slab held still, so by the reduced mass the stretch of a bond to one of its atoms is too low, by up to about half where that atom is much the lighter.", "search": "The learned potential PET-MAD relaxed 112 starts, which were made by docking it at random sites. It then tried 96 changes to the lowest. Another learned potential relaxed 144 more starts. DFT relaxed 4 of the proposed structures.", "known_errors": ["Against 9 binding energies of H, O and small molecules on Ru, Rh and Ir, derived from measurements, the mean absolute error was 0.33 eV (29% of the mean size) in rev-vdW-DF2, 0.49 (43%) in r²SCAN+rVV10, 0.33 (29%) in optB88-vdW and 0.29 (25%) in RPBE. In rev-vdW-DF2, all of them were too strong. RPBE's error is mostly that of NH₃ and two alkanes, which it binds too weakly or not at all. In rev-vdW-DF2, 7 differences between them of over 0.2 eV (0.61 on average) were 25% off, and 100% had the right sign. So rev-vdW-DF2 missed our pass mark (0.2 eV and 25%, with differences under 50% off and 85% right in sign). Trends between faces are barely tested. No measured case had a halogen, a precursor or a large ligand, or was on Mo or a compound.", "A random 75 early fragments were searched again, about three times as hard and from another seed. In rev-vdW-DF2 that found a state over 0.1 eV lower (3% of a mean formation energy) in 6 of them, by at most 0.8 eV. The larger ones among them had had about 50 to 65 starts on PET-MAD, where later ones have 112."], "first_starts_that_became_something_else_on_PET-MAD": {"SiIOC(CH3)(CHC(CH3)(O))* + I*": 33, "cyclo[C(CH3)CHC(CH3)OSiIO]* + I*": 9, "acac* + SiI* + I*": 4, "SiOC(CH3)(CHC(CH3)(O))* + 2 I*": 1, "others": 2}, "formation_energy_eV": {"reaction": "5 CH4(g) + 2 H2O(g) + SiH4(g) + 2 HI(g) → SiI2OC(CH3)(CHC(CH3)(O))* + 11.5 H2(g)", "rev-vdW-DF2": 0.07, "r²SCAN+rVV10": 0.39, "optB88-vdW": -0.1, "RPBE": 3.77, "range": "3.87 eV, 358% of their mean size (0.49 eV without RPBE)", "signs": "differ"}, "in_rev-vdW-DF2": {"bonded": "O to 1 Si; C to 1 Si; Si to 2 Rh; I to 2 Rh", "bonds_to_the_slab_Å": {"O6–Si(s)": [1.72], "C9–Si(s)": [1.96], "Si15–Rh(s)": [2.28, 2.99], "I17–Rh(s)": [2.83, 2.86]}, "own_bonds_Å": {"C1–C5": 1.49, "C5–O6": 1.39, "C5–C7": 1.37, "C7–C9": 1.51, "C9–C10": 1.52, "C9–O14": 1.45, "O14–Si15": 1.66, "Si15–I16": 2.5, "Si15–I17": 2.86}, "bader_charge_e": -1.05, "bader_charges_e": {"C1": 0.03, "C5": 0.48, "O6": -1.33, "C7": -0.07, "C9": -0.1, "C10": 0.03, "O14": -1.3, "Si15": 1.71, "I16": -0.41, "I17": -0.21}, "work_function_eV": {"clean": 4.84, "with_it": 4.62}, "d_band_centre_of_the_bonded_atoms_when_clean_eV": -2.06, "largest_move_of_a_slab_atom_Å": 0.25, "poses_and_their_eV_above_it_on_the_structures_mesh": [["O to 1 Si; C to 1 Si; Si to 2 Rh; I to 2 Rh", 0.0], ["O to 1 Si; C to 1 Si; Si to 1 Rh; I to 1 Si", 0.29], ["O to 1 Si; C to 1 Si; Si to 1 Rh; I to 1 Si", 0.39]], "structure_Å": "C1 0.00 0.00 2.63; H2 -0.53 -0.60 1.87; H3 0.05 -0.61 3.54; H4 -0.58 0.91 2.84; C5 1.39 0.33 2.19; O6 2.17 -0.79 1.93; C7 1.86 1.61 2.13; H8 1.12 2.39 2.34; C9 3.28 2.11 2.09; C10 3.47 3.34 2.97; H11 4.50 3.70 2.91; H12 2.80 4.15 2.65; H13 3.24 3.08 4.02; O14 4.18 1.08 2.56; Si15 5.02 0.16 1.46; I16 5.60 -1.82 2.86; I17 7.31 1.83 1.82; Si(s) 2.28 -0.98 0.23; Si(s) 3.62 2.45 0.19; Rh(s) 4.29 0.20 -0.70; Rh(s) 6.35 -1.72 -0.45; Rh(s) 8.60 1.69 -0.69; Rh(s) 5.94 2.68 -0.55"}, "run_times": ["a search for a fragment's poses with the learned potential PET-MAD (113 atoms): 1,347 s on 16 vCPUs (Intel Xeon).", "relaxations with a learned potential, and not DFT (113 atoms): 43 s on one shared H100.", "rev-vdW-DF2 relaxation of a slab, 5 runs (96 to 113 atoms): 34 to 679 s each on 16 vCPUs (AMD EPYC, Intel Xeon).", "rev-vdW-DF2 single point on a slab, with a search for lower electronic states, 3 runs (96 to 113 atoms): 30 to 1,181 s each on 16 vCPUs (AMD EPYC, Intel Xeon).", "r²SCAN+rVV10 single point on a slab, with a search for lower electronic states, 2 runs (96 to 113 atoms): 138 to 259 s each on 16 vCPUs (AMD EPYC, Intel Xeon).", "optB88-vdW single point on a slab, with a search for lower electronic states, 2 runs (96 to 113 atoms): 26 to 58 s each on 16 vCPUs (AMD EPYC).", "RPBE single point on a slab, with a search for lower electronic states, 2 runs (96 to 113 atoms): 19 to 35 s each on 16 vCPUs (AMD EPYC).", "rev-vdW-DF2 force constants of an adsorbate by finite differences in the DFT code, 3 runs (113 atoms): 755 to 3,343 s each on 16 vCPUs (AMD EPYC, Intel Xeon)."]}